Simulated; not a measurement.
{"formula": "Sc2ZnGa8", "space_group": "P4/mmm", "property": "Bader charges", "method": {"name": "r²SCAN, with Bader's analysis of the density", "program": "our DFT code", "known_error": "In our tests on over 100 crystals, our DFT code's and VASP's mean charges of an element differed by 0.01 e in the median, and by about 0.3 e at most, in perchlorates, where our DFT code's match a calculation with all the electrons."}, "notes": ["Sites are numbered by element in the order of the structure's list, and are given only where an element's atoms differ by 0.05 e or more.", "A Bader charge is not an oxidation state: in a salt it's usually smaller, and in an alloy it also counts how the atoms share the space.", "Our own script averages the atoms' charges, and gives any maximum of the density on a bond between two like atoms of a non-metal or metalloid to those atoms.", "Electrons between the atoms, as in an electride, count as an atom's unless the density has a maximum there."], "values": {"mean_charges_e": {"Sc": 1.43, "Zn": -0.06, "Ga": -0.35}, "charges_of_unlike_sites_e": {"Ga1": -0.52, "Ga2": -0.43, "Ga3": -0.22}, "mean_basin_volumes_Å3": {"Sc": 11.4, "Zn": 14.5, "Ga": 19.2}}, "structure": {"cell": {"a": 4.145, "c": 11.094}, "sites": [["Sc", "2g", 0, 0, 0.3203], ["Zn", "1a", 0, 0, 0], ["Ga", "2e", 0, 0.5, 0.5], ["Ga", "2h", 0.5, 0.5, 0.314], ["Ga", "4i", 0, 0.5, 0.1358]], "relaxed_in": "r²SCAN", "starting_structure": "a calculated one from the Alexandria database"}, "ground_state": {"method": "r²SCAN", "program": "our DFT code", "energy_above_hull_meV_per_atom": 65, "magnetic_order": "none"}, "run_times": {"this_property": ["Our DFT code, r²SCAN single point with Bader charges (11 atoms, 432 k-points): 25 s on 4 vCPUs (AMD EPYC)."]}}